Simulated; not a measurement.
{"material": "3 layers of BN, stacked as Ab Bc Ab", "series": ["3 layers of BN: the stacking changes", "BN in alternating (ABA) stacking: the number of layers changes"], "method": "Plane-wave PAW DFT in VASP, with static nuclei and a dipole correction, for a free-standing stack. It's relaxed in r²SCAN+rVV10 at 550 eV and 15×15 k-points, and again in each of rev-vdW-DF2, optB86b-vdW and LDA, on that method's own lattice. The lattice is the lone layer's. HSE06-D3(BJ) gives single points on the r²SCAN+rVV10 structures, at 450 eV and 12×12 k-points. Levels are generalised Kohn–Sham ones, on the mesh and the lines of symmetry, or for HSE06 on its mesh and at the main method's edges and valleys. Spin–orbit coupling is left out unless it's named, and starts with spin were tried in r²SCAN+rVV10. Each layer's type of structure is assumed, and it may never have been made in that form. The stacking is chosen, and keeps its threefold symmetry. It needn't be the lowest. The FFT grids are set by hand, so that compared runs share them, and VASP warns wherever one is under its accurate size.", "definitions": "A stacking's letters are its planes' sites from the bottom, with capitals for the anions and a space between layers. Two layers are parallel if the sites run the same way from the first plane of each to its second. The binding energy is against the layers alone on the same lattice, per area of one interface, and a spacing is between the facing planes of atoms. The potential's step is the electrostatic potential in the vacuum above less that below, and so is positive where the dipole points up. An electron's vacuum level is that much higher below than above. The polarisation is the dipole per area, which is ε₀ times the step. The moved electrons are those that cross the middle of a gap as the layers are put together.", "known_errors": ["Against measurements, r²SCAN+rVV10's mean absolute error, as a share of their mean, is 16% for the steps of BN's and four dichalcogenides' parallel stacks of 2 to 6 layers (chiefly Wang et al., arXiv:2108.07659, and Cao et al., arXiv:2407.20303; 14 values, mostly too low; 18% in changes between like cases, with 13 of 16 the right way; mark met); 0.3% for hexagonal layers' lattice constants, against their bulk crystals' (11 values, mostly too high; 2.2% in changes between like cases, with 53 of 53 the right way; mark met); 1.6% for the distances between layers' middles, against their bulk crystals' (13 values, mostly too high; 3.4% in changes between like cases, with 67 of 67 the right way; mark met). The marks are our own, and were set beforehand.", "r²SCAN+rVV10's steps are 10% off measured ones in bilayers and 20% in thicker stacks, for BN and dichalcogenides. It puts MoS₂'s above those of WS₂, MoSe₂ and WSe₂, where the one study of all four puts it lowest.", "The LDA has no long-range dispersion. Its binding energies in an early sample of bilayers differ from r²SCAN+rVV10's by 34% (144 cases, mostly below, and 50% at worst).", "Band edges and gaps weren't checked against measurements. These methods' gaps, HSE06's included, are usually under a free layer's quasiparticle gap."], "layers": [{"layer": "BN", "structure": "a flat honeycomb", "r²SCAN+rVV10": {"own_lattice_constant_A": 2.498, "strain_percent": 0.0, "size_of_its_own_step_V": 0.0}}], "each_layer_against_the_one_below": ["parallel", "parallel"], "lattice_constant_A": {"r²SCAN+rVV10": 2.498, "rev-vdW-DF2": 2.509, "optB86b-vdW": 2.51, "LDA": 2.489}, "binding_energy_meV_per_A2": {"r²SCAN+rVV10": 20.75, "LDA": 10.31}, "spacings_from_the_bottom_A": {"r²SCAN+rVV10": [3.28, 3.28], "rev-vdW-DF2": [3.273, 3.273], "optB86b-vdW": [3.259, 3.259], "LDA": [3.226, 3.226]}, "potential's_step_mV": {"r²SCAN+rVV10": 0.0, "rev-vdW-DF2": 0.0, "optB86b-vdW": 0.0, "LDA": 0.0, "HSE06-D3(BJ)": 0.0}, "methods_agree_on_its_sign": "too small to tell", "polarisation_pC_per_m": {"r²SCAN+rVV10": 0.0, "rev-vdW-DF2": 0.0, "optB86b-vdW": 0.0, "LDA": 0.0, "HSE06-D3(BJ)": 0.0}, "rise_of_the_mean_potential_at_the_atoms_from_each_layer_to_the_next_mV": {"r²SCAN+rVV10": [136.0, -136.0], "rev-vdW-DF2": [154.9, -154.9], "rev-vdW-DF2 with spin–orbit coupling": [155.0, -155.0], "optB86b-vdW": [155.5, -155.5], "LDA": [157.3, -157.3], "HSE06": [127.7, -127.7]}, "electrons_moved_up_across_each_gap_1e12_per_cm2": {"r²SCAN+rVV10": [-3.26, 3.26]}, "gap_eV": {"r²SCAN+rVV10": 4.978, "rev-vdW-DF2": 4.345, "rev-vdW-DF2 with spin–orbit coupling": 4.345, "optB86b-vdW": 4.357, "LDA": 4.226, "HSE06": 5.712}, "valence_and_conduction_edges_against_the_vacuum_above_eV": {"r²SCAN+rVV10": [-6.085, -1.108], "rev-vdW-DF2": [-6.03, -1.685], "rev-vdW-DF2 with spin–orbit coupling": [-6.03, -1.685], "optB86b-vdW": [-5.999, -1.643], "LDA": [-6.128, -1.901], "HSE06": [-6.616, -0.904]}, "their_places": {"r²SCAN+rVV10": ["K, with 50%, 0% and 50% on the layers from the bottom", "M, with 17%, 66% and 17% on the layers from the bottom"], "rev-vdW-DF2 with spin–orbit coupling": ["K, with 50%, 0% and 50% on the layers from the bottom", "M, with 17%, 67% and 17% on the layers from the bottom"], "HSE06": ["K, with 50%, 0% and 50% on the layers from the bottom", "M, with 18%, 64% and 18% on the layers from the bottom"]}, "r²SCAN+rVV10_structure": {"cell_A": [[2.1632, -1.2489, 0.0], [2.1632, 1.2489, 0.0], [0.0, 0.0, 21.0]], "fractional_positions": {"N": "0.0000 0.0000 0.3438; 0.3333 0.3333 0.5000; 0.0000 0.0000 0.6562", "B": "0.3333 0.3333 0.3439; 0.6667 0.6667 0.5000; 0.3333 0.3333 0.6561"}}, "run_times": ["r²SCAN+rVV10 relaxation in VASP, 4 runs (2 to 6 atoms): 38 to 418 s each on 8 vCPUs (AMD EPYC, Intel Xeon).", "r²SCAN+rVV10 single point and bands in VASP (6 atoms): 125 s on 16 vCPUs (Intel Xeon).", "rev-vdW-DF2 relaxation in VASP, 3 runs (2 to 6 atoms): 44 to 306 s each on 8 vCPUs (AMD EPYC, Intel Xeon).", "rev-vdW-DF2 single point and bands in VASP (6 atoms): 62 s on 16 vCPUs (AMD EPYC).", "rev-vdW-DF2 single point and bands with spin–orbit coupling in VASP (6 atoms): 182 s on 32 vCPUs (AMD EPYC).", "optB86b-vdW relaxation in VASP, 3 runs (2 to 6 atoms): 42 to 352 s each on 8 vCPUs (AMD EPYC).", "optB86b-vdW single point and bands in VASP (6 atoms): 68 s on 16 vCPUs (AMD EPYC).", "LDA relaxation in VASP, 3 runs (2 to 6 atoms): 11 to 188 s each on 8 vCPUs (AMD EPYC, Intel Xeon).", "LDA single point and bands in VASP (6 atoms): 29 s on 16 vCPUs (Intel Xeon).", "r²SCAN+rVV10 single points with spin in VASP (6 atoms): 313 s on 8 vCPUs (AMD EPYC).", "r²SCAN+rVV10 single points of the layers, together and alone, in VASP (6 atoms): 219 s on 8 vCPUs (Intel Xeon).", "HSE06-D3(BJ) single point in VASP (6 atoms): 99 s on 32 vCPUs (AMD EPYC)."]}